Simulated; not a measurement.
{"material": "amorphous Al₉₅Sr₅ oxide", "nominal_atomic_percent": {"Al": 38.38, "O": 59.6, "Sr": 2.02}, "how_its_cells_were_made": "The learned potential PET-MAD-S 1.6 cooled 6 melts of about 99 atoms (starting temperature 3000 to 3600 K) at 67 to 79 K/ps, with its pressure corrected to DFT's, to 45% of their starting temperature, and then to 300 K in a few ps. VASP, in r²SCAN+rVV10 without spin, then relaxed each glass's atoms and volume at 0 K. Springs kept the hot anions from pairing. So fast a quench leaves more disorder than a real glass has, and the composition may really crystallise or unmix.", "cell": "Number 5 of 6. One cell's values scatter about the glass's.", "atoms_in_the_cell": {"Al": 38, "O": 59, "Sr": 2}, "structure": {"method": "A learned potential's quench, last relaxed in r²SCAN+rVV10 by our DFT code.", "cubic_cell_side_angstrom": 10.135, "positions_angstrom": {"Al": [[1.8, 7.29, 8.69], [0.44, 2.46, 1.69], [0.76, 8.38, 4.18], [0.32, 5.2, 3.65], [6.22, 4.15, 1.95], [5.69, 1.74, 0.2], [2.96, 9.74, 6.47], [1.54, 6.76, 1.26], [2.17, 5.56, 5.64], [3.89, 2.62, 7.51], [7.26, 0.81, 2.56], [5.63, 9.83, 5.61], [3.39, 8.82, 3.7], [9.84, 4.89, 9.61], [0.03, 7.2, 6.56], [4.25, 1.29, 2.97], [8.93, 8.49, 9.32], [2.23, 9.64, 1.31], [7.66, 5.39, 4.02], [9.24, 2.8, 4.45], [9.63, 9.76, 1.49], [8.24, 8.6, 4.21], [7.25, 7.54, 7.0], [1.25, 0.19, 8.9], [4.86, 6.06, 4.0], [5.25, 5.42, 6.53], [6.78, 5.41, 9.22], [2.92, 2.38, 0.18], [6.77, 2.31, 4.72], [6.63, 2.56, 7.54], [2.17, 2.43, 5.15], [1.22, 3.18, 7.72], [4.27, 6.27, 0.39], [8.36, 2.15, 0.01], [5.57, 8.8, 2.03], [8.6, 4.53, 6.8], [3.01, 4.14, 2.6], [8.53, 6.63, 1.71]], "O": [[3.09, 1.42, 6.42], [3.1, 2.43, 3.65], [8.65, 1.15, 1.49], [5.1, 1.89, 8.66], [0.8, 6.63, 4.79], [4.33, 2.26, 1.23], [10.0, 4.29, 7.89], [3.01, 5.79, 1.57], [6.91, 2.89, 0.81], [2.72, 3.17, 8.76], [3.89, 5.94, 5.5], [8.41, 6.95, 3.65], [8.35, 5.82, 10.0], [7.51, 8.64, 8.32], [6.19, 1.31, 6.12], [0.09, 6.06, 2.09], [9.83, 10.01, 9.73], [5.9, 1.73, 3.24], [6.29, 5.82, 5.1], [9.21, 4.67, 4.92], [5.13, 3.69, 6.82], [0.48, 2.08, 5.27], [9.97, 3.45, 2.97], [4.75, 4.6, 2.96], [6.97, 9.26, 3.06], [4.56, 9.09, 6.72], [6.12, 0.21, 0.97], [1.94, 8.2, 2.73], [9.64, 8.63, 5.56], [7.15, 3.71, 3.7], [10.13, 7.82, 8.26], [7.2, 5.58, 2.22], [1.06, 5.94, 9.82], [2.2, 9.09, 5.02], [9.75, 3.21, 0.21], [4.43, 0.03, 4.36], [4.72, 7.68, 3.4], [2.22, 3.82, 6.34], [8.55, 6.35, 6.73], [7.66, 1.59, 8.67], [2.13, 9.18, 7.9], [8.19, 1.33, 4.13], [0.98, 0.7, 1.82], [7.96, 2.96, 6.11], [1.68, 8.3, 0.3], [8.74, 8.22, 0.93], [1.61, 6.46, 7.06], [2.01, 4.72, 3.95], [7.02, 8.69, 5.62], [3.52, 6.91, 9.1], [5.49, 4.97, 0.22], [5.36, 7.61, 0.81], [7.33, 4.18, 8.11], [9.64, 9.19, 3.18], [6.04, 6.42, 7.79], [0.71, 1.55, 7.98], [1.99, 3.26, 1.37], [2.58, 0.66, 10.0], [3.81, 9.81, 2.12]], "Sr": [[8.97, 0.59, 6.73], [4.96, 8.97, 9.02]]}}, "density": {"method": "The volume that VASP's r²SCAN+rVV10 gave after the learned potential's quench.", "known_error": "It was 4% from the measured density (root mean square) in 45 oxide glasses and dense films.", "g_per_cm3": 3.42}, "thermal_conductivity": {"method": "Calculated by the harmonic theory of Allen and Feldman, in r²SCAN+rVV10 without spin, by our plane-wave PAW DFT code. That relaxed the cell's atoms again at its volume, to 0.003 eV/Å, and found its force constants by perturbation theory, at 500 eV and Γ. They were interpolated to 4×4×4 wavevectors, with the long-ranged forces of the Born charges. A mode's diffusivity sums its couplings to the others by the heat flux, and we gave that sum's delta function a Gaussian's standard deviation of 1.5 meV, which is four spacings of the lower half of the modes. The modes have Bose–Einstein statistics, and the structure is frozen at every temperature. Anharmonicity, the long free paths of sound waves, any electrons' heat and a film's interfaces are left out.", "known_error": "It usually reads low, and it failed its check on films. For about 55 bulk oxide glasses at room temperature, it gave a median 0.8 of the measured value, and 0.65 to 1.1 for eight in ten. About a quarter of those were measured as diffusivities, which we multiplied by our own heat capacities. For 19 oxide and nitride films the median was 0.8 too, but that range was 0.5 to 1.6, and it predicted the changes between one laboratory's films no better than assuming none. In–Zn and In–Ga–Zn oxides read 0.45 to 0.75, and no oxide of Hf or Zr could be checked. Other temperatures are nearly unchecked, and the cold values can be much lower still, as Si₃N₄'s was at 100 K.", "at_300_k_w_per_m_k": 1.51, "along_x_y_and_z_at_300_k_w_per_m_k": [1.63, 1.35, 1.57], "by_temperature_w_per_m_k": {"100 K": 0.552, "150 K": 0.897, "200 K": 1.17, "250 K": 1.37, "300 K": 1.51, "400 K": 1.7, "500 K": 1.81, "600 K": 1.88}}, "dielectric_response": {"method": "Perturbation theory in r²SCAN+rVV10 by our DFT code, on a shifted 2×2×2 mesh, with the ions' part from the harmonic modes at Γ. One soft mode can dominate that part in a cell.", "known_error": "These weren't themselves checked against measurements. In 356 oxide cells both constants were a median 2% above those of a method in VASP, whose static constant erred by about 25% against measured oxides. That one was 1.6 to 1.8 times too high for five of nine films with much La or Zr, and only 0.4 to 0.6 of the four highest measured constants, those of Nb₂O₅, SrTa₂O₆, LaLuO₃ and a bismuth borate.", "electronic_dielectric_constant": 2.92, "static_dielectric_constant": 10.2, "mean_born_charges_e": {"Al": 2.79, "O": -1.88, "Sr": 2.49}}, "run_times": ["r²SCAN+rVV10 relaxation, perturbation theory with a field and Allen–Feldman sums in our DFT code (99 atoms): 289 s on 16 vCPUs (AMD EPYC)."]}